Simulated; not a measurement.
{"material": "amorphous SiO₂/largely crystalline HfO₂ with an oxide layer of 75% Mo and 25% In", "family": "dipole layers between amorphous silica and largely crystalline hafnia", "design": {"dopant": "Mo", "codopant": "In", "share": 25}, "added_cations_1e14_per_cm2": {"In": 1.81, "Mo": 5.44}, "method": "Learned potentials made this structure. NEP89 quenched the two films, and PET-MAD relaxed them, and then, with every mass set to 25 u, melted the middle of the stack at 5000 K, held it at 3200 K for 4.5 ps, cooled it to 1400 K in 9 ps and then to 100 K, and relaxed it. r²SCAN at 500 eV (PAW, Γ point, dipole correction) then relaxed it for up to 12 steps, towards 0.12 eV/Å. Atoms tagged 0 stayed where the potentials put them, and those tagged 2 moved as one body. The undoped stacks' and crystalline oxides' values were calculated beforehand in the DFT code, with the same PAW files. A threshold shift is the vacuum step of a blank, which is the same stack with a layer of HfO₂, less this stack's.", "check_against_measurements": "This method missed its check: for six elements, differences between mean shifts were 0.32 V off, where 0.25 was allowed and predicting no change gives 0.44. That supports a large change's direction, and not its size. The other quantities are unchecked. No measured shift was compared for In. No measured shift was compared for Mo.", "limits": "There is no silicon channel, gate metal or fixed charge, and the layer was put at the interface by hand. The potentials have no explicit long-range electrostatics. PET-MAD's energies favour large dipoles more than r²SCAN's do, so it probably exaggerates differences between layers. The slab's free faces can set its gap. The melt's height is fixed by an assumed volume for each oxide, which the added thickness mostly repeats.", "note": "This is one small glass. Its step scatters from glass to glass by 0.6 to 1.2 V, depending on the layer, so only the mean of many is a prediction. A state's shares are as the DFT code divides it among the atoms, and another division would give other shares.", "zero_of_the_shifts": "The blank only adds HfO₂ to HfO₂, which should shift nothing, yet its vacuum step lies 0.26 ± 0.05 V from that of the stack with no layer, for an unknown cause. So the zero of these shifts is unsure by about that much, and those from the blank were mostly more negative than the measured ones.", "threshold_shift_of_all_cells_V": {"mean": -0.289, "standard_error": 0.073, "cells": 125, "mean_from_the_stack_with_no_layer": -0.028}, "r2SCAN": {"vacuum_step_hafnia_less_silica_eV": -1.398, "slab_gap_eV": 2.049, "highest_filled_state_shares": {"O": 0.95, "Si": 0.0, "Hf": 0.04, "Mo": 0.0, "In": 0.0}, "lowest_empty_state_shares": {"O": 0.37, "Si": 0.0, "Hf": 0.04, "Mo": 0.59, "In": 0.0}, "threshold_shift_V": -0.22, "largest_force_left_eV_per_angstrom": 0.081, "dopants": {"In": {"effective_coordination_number": 4.28, "oxygen_bond_angstrom": 2.099, "share_of_its_oxygens_on_Si": 0.44, "share_of_its_oxygens_on_Hf": 0.33}, "Mo": {"effective_coordination_number": 4.33, "oxygen_bond_angstrom": 1.822, "share_of_its_oxygens_on_Si": 0.04, "share_of_its_oxygens_on_Hf": 0.59}}, "Si_O_Si_bridges": 44, "oxygens_on_one_Si": 8, "O_O_bonds": 0}, "structure_from_the_learned_potentials": {"cell_angstrom": [10.5, 10.5, 31.0], "elements": "O O O O O O Si Si O Si Si O Si Si O O O Si O O O O O Si O Si O O O O O O Si O O Si Si Si O Si O O O O Si O O O Si O O Si Si Si O Si O O O Si O Si O O O Si O O O Si O O O Hf O Hf O O Hf O O O O O Hf Hf O O O O O O Hf O Hf O O O O Hf O O O O O O Hf Hf Hf Hf O O Hf O O O Hf Hf O O O Hf O O O Hf Hf Hf O Hf O O O Hf Hf O O Hf O O O O O Hf Mo O Mo O Mo Mo In O O O O Mo O O Mo O O O O O O O O O O In O O O", "tags": "01001011010111000000111110000110010111011001010100001110001000111111111121122112221212221211211211112221111212112222212221212222212112111211211111111111111111111111111111111", "positions_angstrom": [[6.141, 8.973, 7.708], [2.417, 4.092, 13.604], [9.391, 1.949, 9.468], [10.166, 5.298, 6.662], [0.946, 7.756, 10.251], [6.963, 2.756, 8.821], [8.353, 3.195, 9.562], [1.967, 9.303, 13.079], [1.742, 6.793, 5.89], [4.258, 8.818, 10.932], [8.683, 5.002, 7.268], [8.847, 0.356, 11.55], [9.004, 3.646, 12.5], [4.106, 10.238, 14.776], [5.403, 3.307, 6.863], [3.148, 7.397, 8.067], [1.824, 9.548, 8.391], [3.17, 6.574, 6.662], [3.683, 3.306, 8.841], [4.172, 9.455, 9.457], [6.596, 1.365, 12.506], [6.787, 10.41, 17.784], [9.4, 6.847, 11.596], [3.805, 3.241, 10.491], [4.644, 7.232, 10.764], [0.199, 6.823, 6.412], [8.494, 9.266, 6.984], [4.538, 7.1, 5.934], [6.724, 8.22, 5.413], [4.439, 1.841, 11.068], [5.35, 9.778, 11.668], [7.877, 6.436, 7.047], [0.592, 8.653, 8.978], [2.31, 3.423, 11.057], [10.077, 9.801, 9.462], [9.036, 0.412, 9.941], [0.502, 7.132, 11.666], [8.094, 0.937, 12.865], [7.638, 0.006, 9.222], [7.968, 6.335, 12.184], [0.152, 4.328, 17.976], [3.407, 5.007, 6.914], [8.854, 4.558, 8.842], [1.448, 5.841, 11.848], [5.357, 8.448, 6.351], [8.32, 4.995, 13.062], [4.016, 9.436, 6.693], [4.29, 0.774, 13.541], [8.147, 7.855, 6.202], [7.968, 3.675, 6.583], [6.979, 1.038, 6.875], [7.304, 10.127, 7.696], [5.123, 0.832, 12.147], [5.405, 5.821, 10.357], [8.292, 10.46, 14.146], [4.506, 4.257, 7.829], [0.11, 7.644, 7.814], [5.345, 5.358, 8.743], [7.936, 8.662, 16.145], [3.329, 9.028, 8.142], [9.567, 7.525, 5.434], [6.842, 2.643, 7.211], [6.919, 6.024, 10.951], [3.051, 9.091, 14.307], [5.132, 4.946, 20.047], [2.706, 0.898, 17.387], [4.688, 4.523, 11.046], [3.402, 7.602, 18.216], [7.352, 7.385, 13.241], [1.602, 4.276, 12.241], [0.851, 8.128, 12.903], [0.454, 7.245, 17.911], [10.266, 3.591, 25.585], [6.385, 7.609, 14.914], [0.77, 0.506, 19.761], [10.264, 10.282, 24.06], [5.015, 9.163, 23.773], [5.583, 9.526, 15.179], [5.043, 6.557, 21.431], [5.014, 6.441, 23.573], [5.015, 3.912, 23.763], [6.763, 3.592, 25.583], [9.861, 9.443, 18.099], [8.514, 9.167, 23.767], [4.858, 1.046, 21.452], [6.765, 5.03, 24.054], [10.267, 6.398, 25.525], [10.262, 1.148, 25.537], [7.324, 2.863, 21.489], [1.514, 9.162, 23.768], [10.14, 5.206, 21.942], [3.495, 7.868, 21.322], [1.514, 7.689, 25.157], [3.139, 0.065, 21.932], [3.539, 3.443, 19.607], [8.516, 3.917, 23.771], [10.326, 2.562, 21.775], [10.288, 7.726, 21.686], [0.08, 3.742, 12.307], [6.823, 9.139, 20.297], [5.022, 1.191, 23.576], [8.515, 6.444, 23.571], [3.262, 8.838, 25.587], [6.785, 0.13, 21.849], [6.607, 6.29, 16.494], [8.526, 10.483, 19.943], [9.977, 0.973, 18.283], [1.515, 2.443, 25.162], [8.552, 6.598, 21.468], [5.014, 7.691, 25.16], [6.756, 5.27, 21.863], [1.84, 5.712, 16.115], [10.267, 5.028, 24.054], [3.265, 6.395, 25.529], [1.519, 6.439, 23.571], [10.263, 8.839, 25.584], [3.265, 10.276, 24.059], [10.219, 9.139, 20.208], [6.764, 6.398, 25.528], [6.765, 8.84, 25.586], [8.516, 1.196, 23.576], [1.551, 1.454, 21.435], [1.517, 3.91, 23.767], [8.486, 7.921, 19.899], [3.266, 3.589, 25.584], [3.266, 5.028, 24.054], [8.514, 7.694, 25.156], [5.016, 2.444, 25.158], [3.267, 1.147, 25.528], [8.731, 1.335, 21.429], [1.511, 1.189, 23.579], [1.662, 8.466, 20.067], [1.196, 0.208, 13.367], [6.765, 10.282, 24.061], [10.344, 4.025, 20.251], [10.252, 10.439, 21.938], [3.404, 2.479, 21.436], [8.515, 2.444, 25.162], [5.367, 7.748, 19.724], [8.36, 5.007, 19.998], [6.769, 1.149, 25.536], [6.794, 7.813, 21.813], [5.449, 2.49, 19.996], [1.666, 6.795, 21.474], [9.687, 8.05, 16.618], [8.977, 0.961, 16.417], [1.336, 5.607, 17.82], [2.911, 10.133, 18.419], [6.445, 4.51, 16.602], [3.508, 8.72, 19.477], [3.421, 5.292, 14.83], [8.856, 2.292, 13.403], [7.562, 3.875, 15.528], [9.42, 6.491, 15.997], [8.161, 3.413, 11.133], [6.741, 4.002, 20.237], [3.523, 0.527, 16.044], [4.774, 6.711, 14.45], [7.219, 0.194, 16.145], [1.57, 3.043, 20.003], [1.112, 1.094, 16.972], [2.872, 9.152, 11.72], [1.044, 5.742, 19.912], [9.188, 2.415, 19.482], [3.356, 2.168, 18.119], [4.948, 10.1, 20.023], [0.188, 8.906, 15.471], [2.931, 4.986, 18.417], [4.79, 4.181, 16.046], [10.358, 0.435, 14.857], [6.825, 3.864, 18.3], [3.257, 5.433, 21.901], [6.291, 1.528, 15.691]]}, "structure_after_r2SCAN": {"cell_angstrom": [10.5, 10.5, 31.0], "elements": "O O O O O O Si Si O Si Si O Si Si O O O Si O O O O O Si O Si O O O O O O Si O O Si Si Si O Si O O O O Si O O O Si O O Si Si Si O Si O O O Si O Si O O O Si O O O Si O O O Hf O Hf O O Hf O O O O O Hf Hf O O O O O O Hf O Hf O O O O Hf O O O O O O Hf Hf Hf Hf O O Hf O O O Hf Hf O O O Hf O O O Hf Hf Hf O Hf O O O Hf Hf O O Hf O O O O O Hf Mo O Mo O Mo Mo In O O O O Mo O O Mo O O O O O O O O O O In O O O", "tags": "01001011010111000000111110000110010111011001010100001110001000111111111121122112221212221211211211112221111212112222212221212222212112111211211111111111111111111111111111111", "positions_angstrom": [[6.141, 8.973, 7.708], [2.34, 3.965, 13.506], [9.391, 1.949, 9.468], [10.166, 5.298, 6.662], [0.915, 7.715, 10.228], [6.963, 2.756, 8.821], [8.349, 3.191, 9.558], [1.864, 9.226, 13.007], [1.742, 6.793, 5.89], [4.209, 8.785, 10.921], [8.683, 5.002, 7.268], [8.799, 0.341, 11.534], [8.936, 3.573, 12.491], [3.973, 10.182, 14.691], [5.403, 3.307, 6.863], [3.148, 7.397, 8.067], [1.824, 9.548, 8.391], [3.17, 6.574, 6.662], [3.683, 3.306, 8.841], [4.172, 9.455, 9.457], [6.512, 1.348, 12.473], [6.59, 10.247, 17.649], [9.335, 6.788, 11.542], [3.753, 3.209, 10.475], [4.602, 7.204, 10.759], [0.199, 6.823, 6.412], [8.494, 9.266, 6.984], [4.538, 7.1, 5.934], [6.724, 8.22, 5.413], [4.38, 1.806, 11.033], [5.287, 9.737, 11.686], [7.877, 6.436, 7.047], [0.592, 8.653, 8.978], [2.23, 3.342, 10.969], [10.077, 9.801, 9.462], [9.034, 0.412, 9.936], [0.44, 7.04, 11.606], [7.998, 0.888, 12.83], [7.638, 0.006, 9.222], [7.921, 6.265, 12.151], [-0.098, 4.108, 17.777], [3.407, 5.007, 6.914], [8.854, 4.558, 8.842], [1.349, 5.726, 11.76], [5.357, 8.448, 6.351], [8.296, 4.943, 13.046], [4.016, 9.436, 6.693], [4.173, 0.747, 13.489], [8.147, 7.855, 6.202], [7.968, 3.675, 6.583], [6.979, 1.038, 6.875], [7.304, 10.127, 7.696], [5.045, 0.801, 12.12], [5.353, 5.789, 10.357], [8.147, 10.372, 14.08], [4.506, 4.257, 7.829], [0.11, 7.644, 7.814], [5.345, 5.358, 8.743], [7.759, 8.55, 16.02], [3.329, 9.028, 8.142], [9.567, 7.525, 5.434], [6.842, 2.643, 7.211], [6.867, 5.95, 10.937], [2.936, 9.021, 14.239], [4.899, 4.8, 19.832], [2.469, 0.807, 17.248], [4.606, 4.503, 11.041], [3.151, 7.589, 17.948], [7.259, 7.304, 13.189], [1.512, 4.166, 12.159], [0.81, 8.001, 12.856], [0.218, 7.074, 17.723], [9.986, 3.399, 25.371], [6.235, 7.517, 14.817], [0.5, 0.367, 19.593], [9.984, 10.089, 23.846], [4.734, 8.971, 23.558], [5.447, 9.454, 15.062], [4.768, 6.398, 21.212], [4.734, 6.249, 23.359], [4.735, 3.719, 23.549], [6.482, 3.4, 25.368], [9.668, 9.296, 17.913], [8.234, 8.974, 23.553], [4.595, 0.887, 21.24], [6.484, 4.838, 23.839], [9.987, 6.205, 25.311], [9.982, 0.956, 25.322], [7.007, 2.666, 21.338], [1.233, 8.969, 23.554], [9.886, 5.041, 21.747], [3.213, 7.686, 21.116], [1.233, 7.497, 24.943], [2.873, -0.112, 21.701], [3.258, 3.351, 19.468], [8.235, 3.724, 23.557], [10.039, 2.389, 21.597], [10.019, 7.557, 21.496], [0.004, 3.613, 12.249], [6.568, 8.976, 20.063], [4.742, 0.998, 23.362], [8.234, 6.252, 23.356], [2.981, 8.645, 25.373], [6.521, -0.057, 21.626], [6.494, 6.146, 16.336], [8.282, 10.323, 19.727], [9.704, 0.831, 18.141], [1.234, 2.25, 24.947], [8.292, 6.427, 21.256], [4.734, 7.498, 24.946], [6.469, 5.076, 21.655], [1.62, 5.511, 15.94], [9.986, 4.836, 23.84], [2.985, 6.203, 25.315], [1.239, 6.246, 23.357], [9.982, 8.647, 25.37], [2.984, 10.084, 23.845], [9.976, 8.964, 20.01], [6.484, 6.206, 25.314], [6.485, 8.648, 25.371], [8.235, 1.004, 23.362], [1.282, 1.3, 21.252], [1.236, 3.717, 23.553], [8.236, 7.754, 19.688], [2.986, 3.397, 25.37], [2.985, 4.835, 23.84], [8.233, 7.502, 24.941], [4.736, 2.252, 24.944], [2.987, 0.955, 25.314], [8.452, 1.163, 21.236], [1.23, 0.997, 23.364], [1.4, 8.29, 19.856], [1.063, 0.111, 13.277], [6.484, 10.09, 23.846], [10.057, 3.853, 20.068], [9.97, 10.26, 21.736], [3.138, 2.308, 21.255], [8.235, 2.251, 24.948], [5.074, 7.599, 19.507], [8.098, 4.832, 19.838], [6.489, 0.957, 25.322], [6.522, 7.63, 21.573], [5.165, 2.353, 19.789], [1.379, 6.61, 21.26], [9.502, 7.925, 16.417], [8.756, 0.89, 16.298], [1.054, 5.423, 17.623], [2.644, 10.086, 18.324], [6.312, 4.363, 16.452], [3.247, 8.602, 19.286], [3.285, 5.202, 14.727], [8.768, 2.226, 13.4], [7.445, 3.712, 15.404], [9.284, 6.378, 15.744], [8.093, 3.37, 11.123], [6.475, 3.81, 20.067], [3.375, 0.439, 15.964], [4.612, 6.642, 14.362], [7.024, 0.101, 16.018], [1.296, 2.9, 19.853], [0.877, 0.957, 16.781], [2.799, 9.109, 11.665], [0.697, 5.589, 19.702], [8.874, 2.258, 19.331], [3.051, 2.127, 17.944], [4.7, 9.949, 19.811], [0.0, 8.822, 15.308], [2.656, 4.922, 18.304], [4.666, 4.062, 15.866], [10.258, 0.386, 14.804], [6.613, 3.685, 18.14], [2.971, 5.229, 21.649], [6.097, 1.449, 15.615]]}, "run_times": ["melt and quench of 2 cells with the learned potential PET-MAD, 64 runs (173 atoms): 3,303 to 6,552 s each on 4 vCPUs (AMD EPYC).", "r²SCAN relaxation, 128 runs (173 atoms): 122 to 1,024 s each on 16 vCPUs (AMD EPYC, Intel Xeon).", "HSE06 single point, 3 runs (173 atoms): 577 to 1,211 s each on 16 vCPUs (AMD EPYC, Intel Xeon)."]}